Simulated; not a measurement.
{"formula": "VMoPt6", "space_group": "C2/m", "property": "Bader charges", "method": {"name": "r²SCAN, with Bader's analysis of the density", "program": "our DFT code", "known_error": "In our tests on over 100 crystals, our DFT code's and VASP's mean charges of an element differed by 0.01 e in the median, and by about 0.3 e at most, in perchlorates, where our DFT code's match a calculation with all the electrons."}, "notes": ["A Bader charge is not an oxidation state: in a salt it's usually smaller, and in an alloy it also counts how the atoms share the space.", "Our own script averages the atoms' charges, and gives any maximum of the density on a bond between two like atoms of a non-metal or metalloid to those atoms.", "Electrons between the atoms, as in an electride, count as an atom's unless the density has a maximum there.", "The values leave out spin–orbit coupling.", "The remaining notes are on the crystal's structure and ground state.", "r²SCAN can give a metal moments that are too large, or that the real one lacks, and can choose the wrong order."], "caution": "The crystal's structure or ground state is in some doubt; see the notes after the results.", "values": {"mean_charges_e": {"V": 1.4, "Mo": 1.29, "Pt": -0.45}, "mean_basin_volumes_Å3": {"V": 9.3, "Mo": 12.1, "Pt": 16.4}}, "structure": {"cell": {"a": 8.874, "b": 3.885, "c": 7.742, "beta": 115.88}, "sites": [["V", "2a", 0, 0, 0], ["Mo", "2c", 0, 0, 0.5], ["Pt", "4i", 0.2496, 0, 0.3747], ["Pt", "4i", 0.2504, 0, 0.8754], ["Pt", "4i", 0.4986, 0, 0.2512]], "relaxed_in": "r²SCAN", "starting_structure": "a calculated one from the Alexandria database"}, "ground_state": {"method": "r²SCAN", "program": "our DFT code", "energy_above_hull_meV_per_atom": 11, "magnetic_order": "antiferromagnetic", "kind_of_order_is_decided_in_this_method": false}, "notes_on_the_results": {"notes": ["The remaining notes are on the crystal's structure and ground state.", "The magnetic order is undecided, since the lowest states are too close to rank with confidence.", "A non-collinear magnetic order, of which none was calculated, is likely to be lower."]}, "run_times": {"this_property": ["Our DFT code, r²SCAN single point with Bader charges (16 atoms, 400 k-points, spin-polarised): 2.1 min on 16 vCPUs (AMD EPYC)."]}}